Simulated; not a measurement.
{"formula": "Ti6CoAl2", "space_group": "P-62m", "property": "a calculation that gave no result", "of": {"calculation": "magnetocrystalline anisotropy", "settings": {"functional": "r2SCAN", "self-consistent": false}}, "method": {"name": "magnetocrystalline anisotropy, for the crystal as relaxed in r²SCAN", "program": "dft"}, "notes": ["The remaining notes are on the crystal's structure and ground state.", "r²SCAN puts the magnetic metals Cr, Fe and Co too low in energy beside many of their compounds, so one that has been made can seem unstable, most of all where that element is among its competing phases.", "r²SCAN can give a metal moments that are too large, or that the real one lacks, and can choose the wrong order."], "structure": {"cell": {"a": 7.42, "c": 3.045}, "sites": [["Ti", "3f", 0.3921, 0, 0], ["Ti", "3g", 0.7473, 0, 0.5], ["Co", "1a", 0, 0, 0], ["Al", "2d", "1/3", "2/3", 0.5]], "relaxed_in": "r²SCAN", "starting_structure": "a calculated one from the Alexandria database"}, "ground_state": {"method": "r²SCAN", "program": "dft", "energy_above_hull_meV_per_atom": 43, "magnetic_order": "ferrimagnetic"}, "notes_on_the_results": {"notes": ["The anisotropy is not settled, since the spins' response to spin–orbit coupling could not be solved."]}, "run_times": {"this_calculation": ["r²SCAN single point with force-theorem magnetic anisotropy, stopped by an error (18 atoms, 135 k-points, spin-polarised): 2.3 min on 16 vCPUs (AMD EPYC)."]}}